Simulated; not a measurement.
{"material": "amorphous SiO₂/largely crystalline HfO₂ with an oxide layer of 50% Al and 50% B", "family": "dipole layers between amorphous silica and largely crystalline hafnia", "design": {"dopant": "Al", "codopant": "B", "share": 50}, "added_cations_1e14_per_cm2": {"Al": 3.63, "B": 3.63}, "method": "Learned potentials made this structure. NEP89 quenched the two films, and PET-MAD relaxed them, and then, with every mass set to 25 u, melted the middle of the stack at 5000 K, held it at 3200 K for 4.5 ps, cooled it to 1400 K in 9 ps and then to 100 K, and relaxed it. r²SCAN at 500 eV (PAW, Γ point, dipole correction) then relaxed it for up to 12 steps, towards 0.12 eV/Å. Atoms tagged 0 stayed where the potentials put them, and those tagged 2 moved as one body. The undoped stacks' and crystalline oxides' values were calculated beforehand in the DFT code, with the same PAW files. A threshold shift is the vacuum step of a blank, which is the same stack with a layer of HfO₂, less this stack's.", "check_against_measurements": "This method missed its check: for six elements, differences between mean shifts were 0.32 V off, where 0.25 was allowed and predicting no change gives 0.44. That supports a large change's direction, and not its size. The other quantities are unchecked. Measured with Al alone, in other stacks: +40 mV for each 10¹⁴/cm² (Suarez-Segovia et al., IEEE Electron Device Letters), and +0.12 V for 0.56 nm of its oxide (Zheng et al., IEEE Transactions on Electron Devices, 2022). No measured shift was compared for B.", "limits": "There is no silicon channel, gate metal or fixed charge, and the layer was put at the interface by hand. The potentials have no explicit long-range electrostatics. PET-MAD's energies favour large dipoles more than r²SCAN's do, so it probably exaggerates differences between layers. The slab's free faces can set its gap. The melt's height is fixed by an assumed volume for each oxide, which the added thickness mostly repeats.", "note": "This is one small glass. Its step scatters from glass to glass by 0.6 to 1.2 V, depending on the layer, so only the mean of many is a prediction. A state's shares are as the DFT code divides it among the atoms, and another division would give other shares.", "zero_of_the_shifts": "The blank only adds HfO₂ to HfO₂, which should shift nothing, yet its vacuum step lies 0.26 ± 0.05 V from that of the stack with no layer, for an unknown cause. So the zero of these shifts is unsure by about that much, and those from the blank were mostly more negative than the measured ones.", "threshold_shift_of_all_cells_V": {"mean": 0.003, "standard_error": 0.094, "cells": 128, "mean_from_the_stack_with_no_layer": 0.268}, "r2SCAN": {"vacuum_step_hafnia_less_silica_eV": 0.153, "slab_gap_eV": 3.557, "highest_filled_state_shares": {"Si": 0.0, "O": 0.96, "Hf": 0.04, "B": 0.0, "Al": 0.0}, "lowest_empty_state_shares": {"Si": 0.4, "O": 0.57, "Hf": 0.02, "B": 0.01, "Al": 0.0}, "threshold_shift_V": -2.235, "largest_force_left_eV_per_angstrom": 0.051, "dopants": {"Al": {"effective_coordination_number": 4.2, "oxygen_bond_angstrom": 1.798, "share_of_its_oxygens_on_Si": 0.08, "share_of_its_oxygens_on_Hf": 0.92}, "B": {"effective_coordination_number": 3.2, "oxygen_bond_angstrom": 1.399, "share_of_its_oxygens_on_Si": 0.27, "share_of_its_oxygens_on_Hf": 0.55}}, "Si_O_Si_bridges": 42, "oxygens_on_one_Si": 11, "O_O_bonds": 0}, "structure_from_the_learned_potentials": {"cell_angstrom": [10.5, 10.5, 29.0], "elements": "Si Si Si O O Si O Si O O O O O Si O Si O Si O O O Si O O Si O O O O O Si Si Si O Si Si O Si O O O O Si O Si O O O O O Si Si O O O Si Si O O O Si O O Si O O O O O O O O Hf O O O Hf O O O O O O O O O O O Hf Hf O O O O Hf O Hf Hf Hf Hf Hf O O O O Hf O Hf O Hf Hf O O O O Hf O O Hf O Hf Hf Hf O O Hf Hf O Hf Hf O O O O Hf O O O O O O O O O O O O O O B O Al Al O O Al B B O Al O O B O", "tags": "10000010011110101010001000001111110011000001101000111111111011110110100012221221221222211111122111212121121212221121112221122111221221211122122111111111111111111111", "positions_angstrom": [[3.898, 7.963, 11.559], [4.351, 6.326, 9.074], [2.448, 8.462, 8.225], [2.838, 4.144, 6.385], [7.627, 9.33, 5.527], [5.653, 1.527, 7.974], [5.158, 0.789, 9.313], [7.677, 0.293, 6.221], [6.146, 0.677, 6.655], [1.218, 5.197, 12.746], [7.423, 7.938, 12.493], [3.834, 6.558, 10.666], [4.748, 9.056, 10.723], [7.079, 5.138, 6.327], [8.484, 10.219, 12.009], [1.261, 4.443, 6.634], [2.332, 4.287, 10.552], [0.442, 7.311, 6.575], [7.383, 1.797, 15.237], [1.574, 8.473, 6.841], [0.241, 3.421, 5.833], [9.214, 2.897, 6.15], [9.238, 5.934, 12.405], [8.537, 1.519, 5.491], [8.112, 7.9, 6.157], [5.745, 7.101, 8.915], [7.882, 7.853, 7.778], [10.353, 6.924, 8.026], [10.303, 3.944, 10.904], [0.505, 10.392, 11.306], [0.085, 7.594, 9.498], [9.508, 10.172, 10.778], [7.79, 6.475, 11.929], [0.531, 6.236, 10.261], [7.291, 6.694, 8.767], [4.309, 4.074, 7.063], [6.52, 10.199, 13.728], [7.829, 9.353, 13.207], [3.362, 9.729, 8.573], [4.557, 2.524, 7.376], [8.149, 4.062, 5.766], [8.451, 0.153, 7.639], [8.473, 1.536, 8.508], [9.495, 8.645, 10.103], [4.077, 10.293, 9.897], [7.405, 5.312, 7.919], [1.417, 8.493, 9.448], [3.285, 7.091, 8.139], [7.002, 2.208, 8.577], [9.685, 7.836, 5.723], [6.067, 0.911, 14.717], [10.175, 4.615, 12.441], [7.821, 6.452, 10.282], [3.67, 4.277, 13.103], [9.856, 3.607, 13.628], [1.719, 0.792, 14.828], [1.98, 10.205, 11.867], [9.122, 0.969, 9.88], [2.048, 0.352, 13.314], [4.376, 4.826, 8.498], [2.553, 4.655, 12.096], [6.229, 3.061, 16.734], [1.863, 2.467, 14.839], [0.843, 4.684, 9.861], [0.984, 4.418, 8.254], [3.02, 0.496, 10.891], [2.467, 8.629, 11.933], [9.368, 2.627, 7.748], [8.809, 9.047, 14.423], [7.318, 6.586, 5.593], [1.026, 5.926, 5.997], [5.529, 4.662, 6.138], [1.589, 9.721, 19.43], [3.846, 6.367, 21.687], [6.333, 1.121, 23.446], [3.846, 9.867, 21.689], [8.682, 3.797, 18.543], [6.376, 6.368, 21.489], [1.128, 6.363, 21.51], [6.727, 4.258, 18.927], [6.332, 4.618, 23.443], [3.534, 1.113, 23.507], [5.19, 1.898, 18.739], [8.773, 8.115, 23.509], [1.088, 4.614, 23.466], [6.333, 8.124, 23.439], [9.102, 2.86, 21.695], [4.25, 4.746, 16.277], [9.059, 10.196, 19.092], [3.903, 0.623, 17.68], [7.541, 8.655, 19.279], [0.852, 6.255, 18.447], [9.722, 7.48, 16.994], [6.375, 9.874, 21.485], [2.385, 6.364, 23.09], [10.486, 0.945, 19.925], [2.69, 6.282, 19.341], [6.842, 1.17, 17.499], [10.22, 1.112, 21.99], [1.196, 2.774, 19.302], [7.626, 9.865, 23.074], [2.991, 6.853, 17.297], [1.13, 9.865, 21.509], [8.191, 1.744, 18.871], [2.808, 10.491, 15.739], [2.384, 2.863, 23.089], [10.144, 8.414, 19.83], [10.217, 4.612, 21.992], [0.218, 9.896, 17.926], [7.626, 6.365, 23.076], [2.385, 9.864, 23.09], [9.102, 9.863, 21.693], [2.483, 8.062, 20.014], [3.547, 2.419, 16.835], [6.377, 2.863, 21.487], [4.769, 3.768, 18.164], [8.53, 5.9, 18.902], [10.19, 4.104, 19.849], [7.625, 2.861, 23.076], [3.533, 8.114, 23.506], [4.964, 4.617, 21.97], [10.462, 3.401, 15.595], [6.553, 6.355, 19.25], [1.13, 2.858, 21.507], [3.848, 2.866, 21.691], [9.87, 9.321, 16.078], [3.782, 3.239, 15.028], [4.162, 7.832, 15.286], [4.963, 8.118, 21.968], [4.965, 1.117, 21.97], [5.331, 8.088, 19.809], [1.089, 8.116, 23.467], [8.772, 4.611, 23.507], [3.005, 9.358, 17.893], [10.218, 8.115, 21.992], [0.207, 0.591, 15.307], [2.676, 4.047, 18.964], [4.643, 5.374, 19.53], [1.089, 1.116, 23.467], [8.775, 1.111, 23.508], [0.098, 2.91, 17.605], [9.103, 6.364, 21.697], [3.532, 4.616, 23.505], [5.772, 10.111, 18.55], [6.722, 5.451, 12.617], [2.508, 1.065, 19.155], [5.942, 6.7, 17.453], [4.923, 1.898, 14.152], [8.325, 10.241, 17.164], [6.435, 5.257, 13.953], [6.775, 4.153, 14.622], [9.799, 7.058, 18.72], [4.567, 6.458, 16.486], [5.477, 0.32, 16.135], [1.235, 8.172, 15.744], [0.89, 6.635, 16.662], [7.213, 3.282, 15.702], [6.197, 9.02, 19.256], [0.743, 5.12, 15.797], [2.811, 8.69, 16.266], [5.681, 6.276, 14.618], [4.625, 7.566, 12.919], [4.833, 7.293, 14.203], [8.497, 3.678, 16.343]]}, "structure_after_r2SCAN": {"cell_angstrom": [10.5, 10.5, 29.0], "elements": "Si Si Si O O Si O Si O O O O O Si O Si O Si O O O Si O O Si O O O O O Si Si Si O Si Si O Si O O O O Si O Si O O O O O Si Si O O O Si Si O O O Si O O Si O O O O O O O O Hf O O O Hf O O O O O O O O O O O Hf Hf O O O O Hf O Hf Hf Hf Hf Hf O O O O Hf O Hf O Hf Hf O O O O Hf O O Hf O Hf Hf Hf O O Hf Hf O Hf Hf O O O O Hf O O O O O O O O O O O O O O B O Al Al O O Al B B O Al O O B O", "tags": "10000010011110101010001000001111110011000001101000111111111011110110100012221221221222211111122111212121121212221121112221122111221221211122122111111111111111111111", "positions_angstrom": [[3.944, 7.928, 11.532], [4.351, 6.326, 9.074], [2.448, 8.462, 8.225], [2.838, 4.144, 6.385], [7.627, 9.33, 5.527], [5.653, 1.527, 7.974], [5.173, 0.775, 9.303], [7.677, 0.293, 6.221], [6.146, 0.677, 6.655], [1.202, 5.052, 12.717], [7.444, 7.81, 12.399], [3.85, 6.538, 10.638], [4.778, 9.04, 10.699], [7.079, 5.138, 6.327], [8.466, 10.146, 11.948], [1.261, 4.443, 6.634], [2.334, 4.239, 10.526], [0.442, 7.311, 6.575], [7.441, 1.611, 15.036], [1.574, 8.473, 6.841], [0.241, 3.421, 5.833], [9.214, 2.897, 6.15], [9.238, 5.797, 12.393], [8.537, 1.519, 5.491], [8.112, 7.9, 6.157], [5.745, 7.101, 8.915], [7.882, 7.853, 7.778], [10.353, 6.924, 8.026], [10.288, 3.878, 10.829], [0.508, 10.327, 11.283], [0.095, 7.568, 9.502], [9.512, 10.142, 10.749], [7.81, 6.342, 11.877], [0.538, 6.212, 10.263], [7.291, 6.694, 8.767], [4.309, 4.074, 7.063], [6.5, 10.009, 13.604], [7.84, 9.218, 13.116], [3.362, 9.729, 8.573], [4.557, 2.524, 7.376], [8.149, 4.062, 5.766], [8.451, 0.153, 7.639], [8.473, 1.536, 8.508], [9.493, 8.626, 10.053], [4.098, 10.275, 9.89], [7.405, 5.312, 7.919], [1.424, 8.469, 9.447], [3.285, 7.091, 8.139], [7.002, 2.208, 8.577], [9.685, 7.836, 5.723], [6.096, 0.746, 14.574], [10.161, 4.47, 12.397], [7.877, 6.382, 10.235], [3.689, 4.156, 13.057], [9.864, 3.398, 13.52], [1.772, 0.646, 14.766], [1.994, 10.134, 11.814], [9.139, 0.957, 9.863], [2.114, 0.262, 13.25], [4.376, 4.826, 8.498], [2.542, 4.517, 12.088], [6.281, 2.833, 16.563], [1.92, 2.309, 14.779], [0.845, 4.662, 9.856], [0.984, 4.418, 8.254], [3.011, 0.466, 10.848], [2.502, 8.57, 11.883], [9.368, 2.627, 7.748], [8.85, 8.897, 14.295], [7.318, 6.586, 5.593], [1.026, 5.926, 5.997], [5.529, 4.662, 6.138], [1.714, 9.46, 19.262], [3.983, 6.107, 21.5], [6.47, 0.861, 23.259], [3.983, 9.607, 21.502], [8.78, 3.563, 18.396], [6.513, 6.108, 21.302], [1.266, 6.103, 21.323], [6.824, 4.029, 18.775], [6.47, 4.358, 23.257], [3.671, 0.853, 23.32], [5.306, 1.665, 18.607], [8.91, 7.855, 23.323], [1.225, 4.354, 23.28], [6.47, 7.864, 23.252], [9.24, 2.6, 21.508], [4.336, 4.566, 16.178], [9.182, 9.948, 18.921], [4.02, 0.404, 17.563], [7.681, 8.386, 19.1], [0.949, 6.003, 18.317], [9.862, 7.245, 16.824], [6.512, 9.614, 21.298], [2.522, 6.104, 22.903], [10.601, 0.691, 19.738], [2.754, 6.015, 19.262], [6.955, 0.942, 17.345], [10.358, 0.852, 21.803], [1.303, 2.516, 19.142], [7.763, 9.605, 22.887], [3.013, 6.622, 17.128], [1.267, 9.605, 21.322], [8.303, 1.513, 18.702], [2.859, 10.331, 15.652], [2.522, 2.603, 22.902], [10.279, 8.164, 19.642], [10.355, 4.352, 21.805], [0.341, 9.648, 17.75], [7.763, 6.105, 22.89], [2.522, 9.604, 22.903], [9.24, 9.603, 21.506], [2.626, 7.82, 19.859], [3.638, 2.206, 16.73], [6.515, 2.603, 21.3], [4.871, 3.542, 18.032], [8.639, 5.657, 18.706], [10.31, 3.863, 19.677], [7.763, 2.601, 22.889], [3.67, 7.854, 23.319], [5.101, 4.357, 21.784], [10.536, 3.221, 15.48], [6.669, 6.141, 19.063], [1.267, 2.598, 21.321], [3.986, 2.606, 21.504], [9.97, 9.086, 15.927], [3.856, 3.059, 14.963], [4.268, 7.688, 15.208], [5.1, 7.858, 21.781], [5.103, 0.857, 21.783], [5.466, 7.865, 19.635], [1.226, 7.856, 23.28], [8.909, 4.351, 23.321], [3.16, 9.116, 17.751], [10.356, 7.855, 21.805], [0.258, 0.4, 15.197], [2.787, 3.787, 18.858], [4.742, 5.193, 19.308], [1.227, 0.856, 23.28], [8.913, 0.851, 23.322], [0.194, 2.688, 17.446], [9.24, 6.104, 21.511], [3.669, 4.356, 23.318], [5.936, 9.884, 18.385], [6.72, 5.302, 12.486], [2.615, 0.818, 19.013], [6.06, 6.526, 17.276], [4.951, 1.727, 14.011], [8.435, 10.01, 17.009], [6.464, 5.082, 13.832], [6.838, 3.988, 14.487], [9.906, 6.812, 18.537], [4.633, 6.276, 16.39], [5.546, 0.137, 15.993], [1.346, 7.973, 15.559], [1.091, 6.428, 16.537], [7.277, 3.071, 15.546], [6.343, 8.783, 19.087], [0.854, 4.92, 15.658], [2.892, 8.525, 16.12], [5.718, 6.098, 14.498], [4.71, 7.512, 12.855], [4.916, 7.159, 14.12], [8.556, 3.449, 16.199]]}, "run_times": ["melt and quench of 2 cells with the learned potential PET-MAD, 64 runs (164 atoms): 2,103 to 6,297 s each on 4 vCPUs (AMD EPYC, Intel Xeon).", "r²SCAN relaxation, 128 runs (164 atoms): 118 to 925 s each on 16 vCPUs (AMD EPYC, Intel Xeon).", "HSE06 single point, 4 runs (164 atoms): 369 to 558 s each on 16 vCPUs (AMD EPYC)."]}